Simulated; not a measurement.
{"property": "adsorption energy beyond DFT", "adsorbate": "H2S", "adsorbate_name": "hydrogen sulfide", "adsorbate_formula": "H2S", "surface": "bare β-Ga₂O₃(010)", "series": ["Adsorption of the hydrides of Si, P, S and Cl on bare β-Ga₂O₃(010), changing the element", "Adsorption of H2S on bare oxides, changing the oxide", "Adsorption of H2S on β-Ga₂O₃(010), changing how the surface is ended"], "definition": "The energy of the slab with one adsorbate, less those of the relaxed clean slab and the free adsorbate, so that a negative one means binding. It has no zero-point, thermal or spin–orbit term.", "slab": "The slab was cut from the bulk crystal, with 6 planes, of which the lowest 2 are held. Its back is bare and relaxed. Its cell has 48 Ga and 72 O, and one adsorbate on one side, which is 0.73 per nm².", "structures": "A value beyond DFT is from single points on r²SCAN+rVV10's lattice and structures, and not at its own minimum. The structure with the adsorbate is the lowest found in which it stays whole, from poses that learned potentials proposed. Its S is bonded to 1 Ga of the surface. It donates 2 hydrogen bonds.", "methods": {"RPA": "Exact exchange and the RPA's correlation on PBEsol's orbitals, with PAW, cutoffs of 570 eV for the orbitals and 200 eV for the response, and the DFT code's own corrections for that cutoff and for the mesh. It takes the whole slab, without spin, in a cell 20 Å high, with the Γ point, and the free adsorbate in a box. rSE adds renormalised single excitations.", "the functionals": "Plane-wave PAW DFT, with a dipole correction and Gaussian smearing of 0.01 eV, extrapolated to none. r²SCAN+rVV10 relaxed the slabs at a cutoff of 570 eV with the Γ point. rev-vdW-DF2, RPBE-D3, HSE06-D3 and ωB97M-V are self-consistent single points on those structures, at 510 eV (570 for ωB97M-V). D3 is the dftd3 library's, with zero damping for RPBE and Becke–Johnson damping for HSE06. The free adsorbate is in a box, at Γ. The DFT code's cutoffs are the middle of a smooth edge, and its single points have its search for lower electronic states. The slab's runs have no spin, and that with the adsorbate was tested for a magnetic state."}, "known_errors": {"beyond DFT": "Against 25 measured energies of small molecules on bare MgO, TiO₂ and ZnO, RPA+rSE erred by 0.15 eV (24%) on average, nearly all by binding too strongly, which met our marks; RPA erred by 0.09 eV (15%) on average, which met our marks; r²SCAN+rVV10 erred by 0.12 eV (20%) in the same cases. In 76 adsorptions on covalent faces, mostly weak ones (with a median of 0.4 eV), correcting a cluster to CCSD(T) moved RPA+rSE by 0.03 eV (6%) on average, and the RPA alone lay 0.09 eV (17%) from the result. In tests of convergence alone, a finer mesh or a higher response cutoff moved the RPA by 0.01 eV (1%) on average.", "the functionals": "Against 25 measured energies of small molecules on bare MgO, TiO₂ and ZnO, r²SCAN+rVV10 passed our check. It missed them by 0.12 eV on average (20% of their mean), always binding too strongly, and changes between like cases by 0.08 eV (23%). The other methods' errors in the energies were 9% in rev-vdW-DF2, 17% in RPBE-D3, 24% in HSE06-D3 and 19% in ωB97M-V. None of those adsorbates had S, so this case counts as unchecked. In 76 adsorptions of molecules on silicon and, less often, its oxide and nitride, mostly weak ones, the mean differences from our values corrected to CCSD(T) were 8% (0.05 eV) for r²SCAN+rVV10, 10% for rev-vdW-DF2, 12% for ωB97M-V, 15% for RPBE-D3 and 17% for HSE06-D3. In 70 random cases, two searches that were at least as thorough as this one differed by over 0.05 eV in five (by up to 1.2 eV, or about 50%), and in a sixth only one of them found a minimum with the molecule whole. So a lower structure is missed in a few per cent or more. In 25 cases, 1.3 to 2 times the area moved the energy by 0.02 eV on average (1%), and 0.19 at most. In 27 cases on nine crystalline faces, a slab half as thick again moved it by 0.01 eV on average (1%) and 0.08 at most, but on rutile TiO₂(110) the thickness moved it by up to 0.3 eV (12%)."}, "notes": ["The energies here count from a higher, metastable form.", "In r²SCAN+rVV10 the search also met a lower product of a reaction, so the whole adsorbate is at best metastable."], "adsorption_energy_eV": {"RPA+rSE": -0.92, "RPA": -0.75, "r²SCAN+rVV10": -1.07, "rev-vdW-DF2": -0.95, "RPBE-D3": -0.84, "HSE06-D3": -1.05, "ωB97M-V": -0.9}, "agreement": "All the methods agree on the sign.", "parts_of_RPA+rSE_eV": {"without_correlation": 0.24, "RPA_correlation": -0.99, "single_excitations": -0.17}, "structure": {"about": "In Å, from the slab's nearest atom, with z along the outward normal.", "cell_ang": [[11.595, 0.0, 0.0], [-2.913, 11.854, 0.0], [0.0, 0.0, 25.0]], "adsorbate": ["S -1.55 1.91 1.87", "H -0.81 2.92 1.31", "H -0.79 0.92 1.27"], "nearest_atoms_of_the_slab": ["O 0.00 0.00 0.00", "O -0.17 4.08 0.03", "Ga -2.81 1.84 -0.23", "O -2.81 3.82 -0.11", "O -2.91 0.03 -0.04", "Ga 0.03 1.05 -1.50", "Ga -1.35 4.15 -1.45", "O -1.49 2.13 -1.62", "Ga 1.45 4.54 -0.36", "Ga 0.04 -1.74 -0.40"]}, "run_times": ["the RPA on PBEsol's orbitals, in the DFT code, 3 runs (3 to 123 atoms): 19 to 60 s each on one H200."]}